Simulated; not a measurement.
{"formula": "EuPd2P2", "space_group": "I4/mmm", "property": "surface energy and work function", "of": {"face": "(0 0 1)", "terminations": ["half a plane of P, with Eu at 1.10 Å beneath it as cut", "half a plane of P, with 2 Pd at 1.35 Å beneath it as cut"]}, "method": {"name": "r²SCAN on a slab", "program": "dft", "known_error": "In our r²SCAN tests on four faces of Fe and Ni, work functions were 0.25 to 1.0 eV too low, and Fe's mean surface energy matched measurement; other magnets' are untested."}, "notes": ["The slab was started in the crystal's magnetic order, and no other was tried at the face.", "The surface stress is rough: in our test on one face of a metal, it went from 0.8 to 1.9 N/m with the mesh and the thickness.", "The moments are sizes, for each element's outermost atoms, however deep those lie. Each is within a sphere whose radius is about 0.4 of its atom's shortest bond, so a change in that bond at the face changes the value by that alone.", "The cut leaves half of one plane on each side, and a face that ends in a whole plane can have very different values.", "The cut breaks 22.9 Eu–Pd (3.22 Å), 11.5 Eu–P (3.15 Å), 11.5 Pd–P (2.49 Å) and 2.9 P–P (2.21 Å) bonds per nm², for the two new faces together.", "The slab's two sides differ, so its energy and stress are their means, and any pair of numbers is in the order of the terminations.", "The slab is bare and stoichiometric. A learned potential (PET-OMat) chose its cut and starting positions, from which r²SCAN relaxed it, with its middle held. A reconstruction may have been missed, and no other thickness was tried.", "The remaining notes are on the crystal's structure and ground state.", "r²SCAN puts Eu's filled 4f levels too high, which narrows the gap of a compound of divalent Eu or closes it, and its volume can be 5% too small.", "r²SCAN can choose the wrong magnetic order in a metal."], "caution": "The crystal's structure or ground state is in some doubt; see the notes after the results.", "structure": {"cell": {"a": 4.176, "c": 9.816}, "sites": [["Eu", "2a", 0, 0, 0], ["Pd", "4d", 0, 0.5, 0.25], ["P", "4e", 0, 0, 0.3876]], "relaxed_in": "r²SCAN", "starting_structure": "a calculated one from the Materials Project", "slab": {"atoms": 60, "thickness_A": 14.7, "surface_cell": {"a": 8.35, "b": 8.35, "gamma": 90.0}}}, "values": {"mean_surface_energy_J_per_m2": 1.05, "work_function_eV": [3.4, 4.74], "mean_tensile_surface_stress_averaged_over_directions_N_per_m": 0.9, "outer_atoms_move_out_from_slab_middle_A": [{"P": -0.17}, {"P": -0.35}], "moment_within_spheres_of_topmost_atoms_μB": [{"Eu": 6.77}, {"Eu": 6.72}], "their_moment_within_spheres_in_the_crystal_μB": [{"Eu": 6.72}, {"Eu": 6.72}]}, "ground_state": {"method": "r²SCAN", "program": "dft", "energy_above_hull_meV_per_atom": 0, "magnetic_order": "antiferromagnetic"}, "notes_on_the_results": {"notes": ["Another cut of this face gives 1.01 J/m², as the mean of its two sides.", "The remaining notes are on the crystal's structure and ground state.", "Learned potentials relaxed some other structures of this formula and put them higher, and DFT didn't calculate them, so one may still be lower."]}, "run_times": {"this_property": ["The learned potential PET-OMat, first guess at the structure, which DFT may not use (10 atoms): 10 s on 4 vCPUs (AMD EPYC).", "The learned potential PET-OMat, screening and relaxations of candidate slabs, 3 runs (at most 96 atoms): from 43 s (1 face) to 2.9 min (12 faces) on 16 vCPUs (AMD EPYC), summing to 4.5 min.", "r²SCAN relaxation in a fixed cell, 5 runs (spin-polarised, cell with vacuum): from 64 s (30 atoms, 45 k-points, 4 steps) to 4.2 min (60 atoms, 25 k-points, 5 steps) on 16 vCPUs (AMD EPYC), summing to 12 min.", "r²SCAN single point, 10 runs (spin-polarised): from 58 s (10 atoms, 1,274 k-points) to 9.8 min (60 atoms, 49 k-points, cell with vacuum) on 16 vCPUs (AMD EPYC), summing to 26 min.", "Together these used 11 vCPU-hours.", "These runs were for 5 cuts of its faces together."]}}